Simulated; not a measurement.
{"film": "amorphous In–Ga oxide (In:Ga = 3:1)", "defect": "one added H", "method": "Plane-wave PAW DFT in VASP 6.6.1, with the potentials In_d, Ga_d_GW, Zn, O and H, at 450 eV, in a periodic amorphous cell of about 72 metal atoms, made self-consistent at the one k-point (¼, ¼, ¼). Each run begins with a rough one in PBEsol, which in a charged cell gives a BRMIX warning, as it starts from neutral atoms. Every run is a single point at a structure that r²SCAN relaxed in our DFT code, in a cell that a learned potential had quenched. A defect's structure is a minimum from a search about one site. It needn't be the lowest there, nor its charge the stable one. The cell has one defect for about 100 O, and a uniform background cancels any charge. Its O are matched to the perfect film's by the least movement, which also names any vacant site, and a distance from the defect is from the nearest of that site and its H. r²SCAN and LAK are meta-GGAs, and HSE06 is a screened hybrid. A quadrupole coupling, as NMR sees it, is C_Q = eQV_zz/h, where V_zz is the largest principal value in size of the electric field gradient at the nucleus, with the atoms at rest and no spin. η is that tensor's asymmetry, from 0 to 1, and near 1 the sign of C_Q means little. Q is 2.85783 for ²H, −25.58 for ¹⁷O, 772 for ¹¹⁵In, 107 for ⁷¹Ga and 122 for ⁶⁷Zn, in mb (Pyykkö, Mol. Phys. 116, 1328, 2018), the last good to 8%. The cores are frozen, so their polarisation is left out. The atoms described are any H, any hydroxyl's O, the nearest metal to any H on metal and, where electrons are trapped, the nearby metal or pair of metals whose spheres gain most s electrons in r²SCAN. Beside an H, those must also match the metals that hold the electrons in our DFT code. If that leaves no O or no metal, the most changed one is added, which is that within 4 Å whose 1s level the defect moves most, up or down. In, Ga and Zn count as bonded to O within 2.65, 2.35 and 2.5 Å, and to H within 2.45, 2.2 and 2.25, and H to O within 1.3.", "film's_making": "The film is modelled by 8 cubic, periodic and stoichiometric cells of 180 atoms, with no surface and no hydrogen of their own. A learned potential cooled each from a melt, at 10 K/ps from 1,900 to 700 K, at no pressure. r²SCAN relaxed the cells to zero pressure, though a cube keeps a shear stress of about 1 GPa, and aged them: it put a vacancy (neutral, and +2) or a proton at each O, or a hydride beside each metal atom, relaxed, undid that and relaxed again, and kept any form that was over 0.04 eV lower with no O–O or metal–metal bond. A wider search can still find lower ones. A sputtered or ALD film isn't made so, and its structure may differ.", "known_errors": "Against PySCF's r²SCAN with all electrons in 11 small molecules, the gradients at In, Ga and Zn were on average 10 to 12% too small with the usual potentials, and 2 to 4% with semicore ones, which free the next s and p shells. With either they were about 4% too small at O, and 3% too large at H. In four cells of amorphous InGaZnO₄, semicore potentials raised In's by 10%, Ga's by 9% and Zn's by 4%. No value here is corrected for that. In five defects' cells with the usual potentials, a cutoff of 600 eV or four k-points moved an element's in r²SCAN by under 1% on average. No larger cell was tried, and no second code has repeated a film.", "lab_check": "Against seven measured couplings of Zn, Ga and O in crystalline oxides and hydroxides, r²SCAN's median miss was 20%, which misses our bar of 15%, LAK's 20% and HSE06's 18%. r²SCAN's were 20 to 26% too small at three Ga, 43% at the one Zn, and up to 17% too large at three O. With semicore potentials, which we tried afterwards, its median miss was 18%. We found none at In or H, or in a film.", "series": "Quadrupole couplings: added H atoms in amorphous In–Ga oxide (In:Ga = 3:1)", "cell": {"name": "cell 6, site 151", "atoms_with_no_defect": "In54 Ga18 O108", "side_Å": 13.28, "film's_density_g/cm³": 6.51}, "charge": "−1", "hydrogen_is": "H on metal", "atoms_within_4_Å_of_the_defect_or_described_below,_by_their_numbers_in_this_cell,_xyz_in_Å": "H 180: 0.00 0.00 0.00; Ga 61: -0.39 1.54 -0.66; In 9: 0.85 -1.44 1.51; O 117: 0.49 2.21 0.95; O 151: -2.20 -1.32 -0.28; O 80: -1.51 0.99 -2.05; O 119: 2.60 -0.93 0.46; O 100: -0.44 -0.32 2.78; Ga 70: -0.51 1.57 2.36; O 174: 1.29 -1.11 -2.42; O 102: 1.00 2.14 -1.86; O 114: -2.22 1.21 1.67; Ga 55: 2.76 -1.09 -1.31; In 33: -2.66 -0.87 1.71; O 84: -0.37 -3.14 1.03; O 132: -1.08 3.38 -0.73; In 30: -3.13 -0.27 -1.81; Ga 58: -1.78 -3.18 -0.21; In 37: 1.58 0.77 -3.33; In 45: 2.71 2.57 -0.82; O 118: 2.32 -0.39 3.03; O 116: 3.39 0.61 -1.92; O 107: -0.63 -3.46 -1.90", "about_this_form": ["A wider search in r²SCAN has since found a lower form at this site and charge.", "This form came from a search for H on metal, which usually isn't the lowest at this charge: in r²SCAN a hydroxyl beside a metal–metal bond is often lower."], "nuclei": [{"nucleus": "²H of atom 180", "is": "an H on metal", "neighbours_(and_how_many_O_each_metal_has)": "Ga at 1.73 Å (4 O), In at 2.25 Å (5 O); nearest O at 2.45 and 2.58 Å", "C_Q_MHz": {"r²SCAN": 0.053, "LAK": 0.055, "HSE06": 0.055}, "η": {"r²SCAN": 0.09, "LAK": 0.08, "HSE06": 0.09}}, {"nucleus": "¹⁷O of atom 132", "is": "the most changed O within 4 Å", "neighbours_(and_how_many_O_each_metal_has)": "Ga at 1.96 Å (4 O), In at 2.07 Å (5 O), In at 2.08 Å (5 O)", "from_the_defect_Å": 3.62, "in_the_perfect_film": "Ga at 1.85 Å (4 O), In at 2.05 Å (4 O), In at 2.13 Å (5 O)", "moved_from_there_Å": 0.5, "in_the_perfect_film_in_r²SCAN": {"C_Q_MHz": 4.95, "η": 0.71}, "C_Q_MHz": {"r²SCAN": -3.25, "LAK": -3.08, "HSE06": 3.43}, "η": {"r²SCAN": 0.98, "LAK": 0.9, "HSE06": 0.95}}, {"nucleus": "⁷¹Ga of atom 61", "is": "the nearest metal to an H on metal", "neighbours": "O at 1.87, 1.93, 1.96 and 1.96 Å; H at 1.73 Å; nearest metal Ga at 3.03 Å", "from_the_defect_Å": 1.72, "in_the_perfect_film": "O at 1.81, 1.81, 1.85 and 1.91 Å; nearest metal Ga at 3.02 Å", "moved_from_there_Å": 0.17, "in_the_perfect_film_in_r²SCAN": {"C_Q_MHz": -24.5, "η": 0.64}, "C_Q_MHz": {"r²SCAN": 25.0, "LAK": 25.3, "HSE06": 25.9}, "η": {"r²SCAN": 0.24, "LAK": 0.24, "HSE06": 0.26}}], "other_atoms_within_4_Å": {"columns": "the atom (and its neighbours), its distance from the defect in Å, C_Q in MHz in the perfect film in r²SCAN, the same here in r²SCAN, LAK and HSE06, and η here in r²SCAN", "rows": ["In 9 (5 O and 1 H, was 5 O) 2.25 171 -119 -119 -129 0.73", "O 117 (InGa2, was Ga2) 2.45 -4.08 -3.27 -3.14 -3.39 0.80", "O 151 (In2Ga) 2.58 4.81 6.03 5.73 6.23 0.09", "O 80 (In2Ga) 2.73 5.34 5.20 4.83 5.43 0.42", "O 119 (In2Ga) 2.80 5.91 5.64 5.23 5.91 0.18", "O 100 (In2Ga2) 2.83 2.94 4.06 3.94 4.13 0.18", "Ga 70 (5 O) 2.88 17.7 -11.8 -11.8 -12.2 0.94", "O 174 (In2Ga) 2.96 4.61 4.95 4.64 5.16 0.34", "O 102 (In3Ga) 3.01 -1.09 -1.64 -1.51 -1.74 0.94", "O 114 (In2Ga) 3.03 3.47 3.21 2.92 3.44 0.61", "Ga 55 (4 O) 3.25 20.8 -20.4 -20.5 -21.2 0.97", "In 33 (6 O) 3.28 193 189 186 203 0.46", "O 84 (In2Ga) 3.33 4.72 4.45 4.03 4.79 0.77", "In 30 (6 O) 3.63 112 129 128 134 0.16", "Ga 58 (6 O) 3.65 12.7 12.6 12.6 13.1 0.73", "In 37 (6 O) 3.77 170 191 189 201 0.78", "In 45 (5 O) 3.82 272 278 277 294 0.99", "O 118 (In3Ga) 3.84 1.61 -1.60 -1.54 -1.62 0.83", "O 116 (In2Ga2) 3.94 -2.23 -2.43 -2.28 -2.53 0.64", "O 107 (In3Ga) 4.00 -2.55 -2.56 -2.45 -2.65 0.85"]}, "run_times": ["r²SCAN ground state, with core levels and field gradients, in VASP, 2 runs (180 to 181 atoms): 853 to 1,046 s each on 16 vCPUs (AMD EPYC, Intel Xeon).", "LAK ground state, with core levels and field gradients, in VASP (181 atoms): 1,011 s on 16 vCPUs (Intel Xeon).", "HSE06 ground state, with core levels and field gradients, in VASP (181 atoms): 2,257 s on 16 vCPUs (AMD EPYC)."]}